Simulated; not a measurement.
{"formula": "HfGe2O6", "space_group": "C2/c", "property": "shifts of the vibrations at Γ with pressure", "method": {"name": "harmonic modes at Γ, from force constants by perturbation theory in r²SCAN, in cells with 2% less and more volume, with the shape and atoms relaxed", "program": "The DFT code, with our own scripts for the modes and their slopes", "known_error": "In our tests on 14 insulators without moments, half of 62 measured slopes, all under 10 cm⁻¹ per GPa, were met within 0.4, and nine in ten within 1.1."}, "notes": ["A Grüneisen parameter is −d ln ν/d ln V, and a slope is that times the frequency over the bulk modulus, both at zero pressure and 0 K.", "In our tests, two codes' Grüneisen parameters differed by up to 0.15 for lines above 170 cm⁻¹, and mostly by up to 0.4 for those from 90 to 150, and none under 90 was compared. For a line near 90 cm⁻¹ that pressure softens fast, they were −5.9 and −4.4.", "Polar modes are taken at their transverse frequencies.", "The cell's angles change too, so the axes' changes needn't add up to the volume's.", "The values leave out spin–orbit coupling.", "The remaining notes are on the crystal's structure and ground state.", "The gap in r²SCAN is typically 20 to 30% too narrow, by our tests."], "caution": "Some of these results are doubtful; see the notes after them.", "values": {"highest_mode_slope_cm-1_per_GPa": 6.3, "highest_mode_gruneisen_parameter": 0.57, "least_gruneisen_parameter_of_modes_from_50_cm-1": -9.8, "modes": [{"frequency_cm-1": 57, "symmetry": "Bu", "allowed_in": "infrared", "gruneisen_parameter": -9.8, "slope_cm-1_per_GPa": -6.2, "kinetic_energy_and_motion": "O 78%"}, {"frequency_cm-1": 62, "symmetry": "Bg", "allowed_in": "Raman", "gruneisen_parameter": -1.9, "slope_cm-1_per_GPa": -1.3, "kinetic_energy_and_motion": "Ge 56%, O 35%"}, {"frequency_cm-1": 83, "symmetry": "Ag", "allowed_in": "Raman", "gruneisen_parameter": -2.8, "slope_cm-1_per_GPa": -2.6, "kinetic_energy_and_motion": "O 72%, Ge 28%"}, {"frequency_cm-1": 104, "symmetry": "Ag", "allowed_in": "Raman", "gruneisen_parameter": -2.0, "slope_cm-1_per_GPa": -2.4, "kinetic_energy_and_motion": "O 49%, Ge 46%"}, {"frequency_cm-1": 107, "symmetry": "Bg", "allowed_in": "Raman", "gruneisen_parameter": -0.1, "slope_cm-1_per_GPa": -0.1, "kinetic_energy_and_motion": "Hf 74%, O 18%"}, {"frequency_cm-1": 124, "symmetry": "Ag", "allowed_in": "Raman", "gruneisen_parameter": 0.0, "slope_cm-1_per_GPa": 0.0, "kinetic_energy_and_motion": "Hf 65%, Ge 27%"}, {"frequency_cm-1": 130, "symmetry": "Au", "allowed_in": "infrared", "gruneisen_parameter": -2.0, "slope_cm-1_per_GPa": -2.9, "kinetic_energy_and_motion": "Ge 36%, Hf 32%, O 32%"}, {"frequency_cm-1": 141, "symmetry": "Bu", "allowed_in": "infrared", "gruneisen_parameter": -0.8, "slope_cm-1_per_GPa": -1.3, "kinetic_energy_and_motion": "Ge 38%, Hf 33%, O 29%"}, {"frequency_cm-1": 153, "symmetry": "Ag", "allowed_in": "Raman", "gruneisen_parameter": 1.0, "slope_cm-1_per_GPa": 1.6, "kinetic_energy_and_motion": "Ge 50%, O 40%"}, {"frequency_cm-1": 153, "symmetry": "Bg", "allowed_in": "Raman", "gruneisen_parameter": -0.2, "slope_cm-1_per_GPa": -0.3, "kinetic_energy_and_motion": "Hf 75%, Ge 17%"}, {"frequency_cm-1": 167, "symmetry": "Bu", "allowed_in": "infrared", "gruneisen_parameter": -0.2, "slope_cm-1_per_GPa": -0.5, "kinetic_energy_and_motion": "O 36%, Ge 33%, Hf 30%"}, {"frequency_cm-1": 197, "symmetry": "Au", "allowed_in": "infrared", "gruneisen_parameter": -0.63, "slope_cm-1_per_GPa": -1.4, "kinetic_energy_and_motion": "O 84%, Ge 16%"}, {"frequency_cm-1": 208, "symmetry": "Bu", "allowed_in": "infrared", "gruneisen_parameter": -0.01, "slope_cm-1_per_GPa": 0.0, "kinetic_energy_and_motion": "O 75%, Ge 24%"}, {"frequency_cm-1": 208, "symmetry": "Bg", "allowed_in": "Raman", "gruneisen_parameter": 0.04, "slope_cm-1_per_GPa": 0.1, "kinetic_energy_and_motion": "O 62%, Ge 34%"}, {"frequency_cm-1": 226, "symmetry": "Au", "allowed_in": "infrared", "gruneisen_parameter": 0.04, "slope_cm-1_per_GPa": 0.1, "kinetic_energy_and_motion": "O 70%, Ge 26%"}, {"frequency_cm-1": 229, "symmetry": "Bg", "allowed_in": "Raman", "gruneisen_parameter": -0.28, "slope_cm-1_per_GPa": -0.7, "kinetic_energy_and_motion": "O 64%, Ge 29%"}, {"frequency_cm-1": 248, "symmetry": "Bg", "allowed_in": "Raman", "gruneisen_parameter": 0.0, "slope_cm-1_per_GPa": 0.0, "kinetic_energy_and_motion": "O 84%"}, {"frequency_cm-1": 261, "symmetry": "Bu", "allowed_in": "infrared", "gruneisen_parameter": -0.37, "slope_cm-1_per_GPa": -1.1, "kinetic_energy_and_motion": "O 89%"}, {"frequency_cm-1": 261, "symmetry": "Au", "allowed_in": "infrared", "gruneisen_parameter": 0.36, "slope_cm-1_per_GPa": 1.0, "kinetic_energy_and_motion": "Ge 51%, O 49%"}, {"frequency_cm-1": 286, "symmetry": "Ag", "allowed_in": "Raman", "gruneisen_parameter": -0.08, "slope_cm-1_per_GPa": -0.2, "kinetic_energy_and_motion": "O 77%, Ge 19%"}, {"frequency_cm-1": 291, "symmetry": "Bg", "allowed_in": "Raman", "gruneisen_parameter": -0.02, "slope_cm-1_per_GPa": -0.1, "kinetic_energy_and_motion": "O 79%"}, {"frequency_cm-1": 291, "symmetry": "Ag", "allowed_in": "Raman", "gruneisen_parameter": -0.43, "slope_cm-1_per_GPa": -1.4, "kinetic_energy_and_motion": "O 55%, Ge 38%"}, {"frequency_cm-1": 309, "symmetry": "Bu", "allowed_in": "infrared", "gruneisen_parameter": 0.59, "slope_cm-1_per_GPa": 2.0, "kinetic_energy_and_motion": "O 68%, Hf 17%, Ge 16%"}, {"frequency_cm-1": 311, "symmetry": "Au", "allowed_in": "infrared", "gruneisen_parameter": -0.22, "slope_cm-1_per_GPa": -0.8, "kinetic_energy_and_motion": "O 62%, Ge 35%"}, {"frequency_cm-1": 315, "symmetry": "Ag", "allowed_in": "Raman", "gruneisen_parameter": 0.66, "slope_cm-1_per_GPa": 2.3, "kinetic_energy_and_motion": "O 89%"}, {"frequency_cm-1": 342, "symmetry": "Au", "allowed_in": "infrared", "gruneisen_parameter": 0.79, "slope_cm-1_per_GPa": 3.0, "kinetic_energy_and_motion": "O 73%, Hf 16%"}, {"frequency_cm-1": 345, "symmetry": "Bg", "allowed_in": "Raman", "gruneisen_parameter": 0.65, "slope_cm-1_per_GPa": 2.5, "kinetic_energy_and_motion": "O 62%, Ge 25%"}, {"frequency_cm-1": 381, "symmetry": "Bu", "allowed_in": "infrared", "gruneisen_parameter": 0.77, "slope_cm-1_per_GPa": 3.3, "kinetic_energy_and_motion": "O 63%, Ge 22%"}, {"frequency_cm-1": 391, "symmetry": "Au", "allowed_in": "infrared", "gruneisen_parameter": 0.63, "slope_cm-1_per_GPa": 2.8, "kinetic_energy_and_motion": "O 86%"}, {"frequency_cm-1": 392, "symmetry": "Ag", "allowed_in": "Raman", "gruneisen_parameter": 0.94, "slope_cm-1_per_GPa": 4.1, "kinetic_energy_and_motion": "O 68%, Ge 25%"}, {"frequency_cm-1": 421, "symmetry": "Bg", "allowed_in": "Raman", "gruneisen_parameter": 0.83, "slope_cm-1_per_GPa": 3.9, "kinetic_energy_and_motion": "O 69%, Ge 24%"}, {"frequency_cm-1": 467, "symmetry": "Bu", "allowed_in": "infrared", "gruneisen_parameter": 0.78, "slope_cm-1_per_GPa": 4.1, "kinetic_energy_and_motion": "O 76%, Ge 20%"}, {"frequency_cm-1": 484, "symmetry": "Bu", "allowed_in": "infrared", "gruneisen_parameter": 0.59, "slope_cm-1_per_GPa": 3.2, "kinetic_energy_and_motion": "O 69%, Ge 29%"}, {"frequency_cm-1": 487, "symmetry": "Ag", "allowed_in": "Raman", "gruneisen_parameter": 0.59, "slope_cm-1_per_GPa": 3.2, "kinetic_energy_and_motion": "O 95%"}, {"frequency_cm-1": 497, "symmetry": "Bg", "allowed_in": "Raman", "gruneisen_parameter": 0.38, "slope_cm-1_per_GPa": 2.1, "kinetic_energy_and_motion": "O 93%"}, {"frequency_cm-1": 528, "symmetry": "Au", "allowed_in": "infrared", "gruneisen_parameter": 0.75, "slope_cm-1_per_GPa": 4.4, "kinetic_energy_and_motion": "Ge 52%, O 48%"}, {"frequency_cm-1": 530, "symmetry": "Bg", "allowed_in": "Raman", "gruneisen_parameter": 0.61, "slope_cm-1_per_GPa": 3.6, "kinetic_energy_and_motion": "Ge 52%, O 48%"}, {"frequency_cm-1": 532, "symmetry": "Ag", "allowed_in": "Raman", "gruneisen_parameter": 0.95, "slope_cm-1_per_GPa": 5.6, "kinetic_energy_and_motion": "O 73%, Ge 27%"}, {"frequency_cm-1": 538, "symmetry": "Au", "allowed_in": "infrared", "gruneisen_parameter": 0.75, "slope_cm-1_per_GPa": 4.5, "kinetic_energy_and_motion": "O 95%"}, {"frequency_cm-1": 672, "symmetry": "Bu", "allowed_in": "infrared", "gruneisen_parameter": 0.81, "slope_cm-1_per_GPa": 6.1, "kinetic_energy_and_motion": "O 88%; stretches Ge–O"}, {"frequency_cm-1": 682, "symmetry": "Au", "allowed_in": "infrared", "gruneisen_parameter": 1.01, "slope_cm-1_per_GPa": 7.7, "kinetic_energy_and_motion": "O 89%; stretches Ge–O"}, {"frequency_cm-1": 728, "symmetry": "Bg", "allowed_in": "Raman", "gruneisen_parameter": 0.71, "slope_cm-1_per_GPa": 5.8, "kinetic_energy_and_motion": "O 91%; stretches Ge–O"}, {"frequency_cm-1": 760, "symmetry": "Ag", "allowed_in": "Raman", "gruneisen_parameter": 0.68, "slope_cm-1_per_GPa": 5.8, "kinetic_energy_and_motion": "O 90%; stretches Ge–O"}, {"frequency_cm-1": 823, "symmetry": "Bg", "allowed_in": "Raman", "gruneisen_parameter": 0.83, "slope_cm-1_per_GPa": 7.6, "kinetic_energy_and_motion": "O 90%; stretches Ge–O"}, {"frequency_cm-1": 872, "symmetry": "Bu", "allowed_in": "infrared", "gruneisen_parameter": 0.64, "slope_cm-1_per_GPa": 6.2, "kinetic_energy_and_motion": "O 92%; stretches Ge–O"}, {"frequency_cm-1": 879, "symmetry": "Au", "allowed_in": "infrared", "gruneisen_parameter": 0.62, "slope_cm-1_per_GPa": 6.1, "kinetic_energy_and_motion": "O 92%; stretches Ge–O"}, {"frequency_cm-1": 880, "symmetry": "Bu", "allowed_in": "infrared", "gruneisen_parameter": 0.58, "slope_cm-1_per_GPa": 5.7, "kinetic_energy_and_motion": "O 90%; stretches Ge–O"}, {"frequency_cm-1": 883, "symmetry": "Ag", "allowed_in": "Raman", "gruneisen_parameter": 0.65, "slope_cm-1_per_GPa": 6.4, "kinetic_energy_and_motion": "O 89%; stretches Ge–O"}, {"frequency_cm-1": 922, "symmetry": "Ag", "allowed_in": "Raman", "gruneisen_parameter": 0.56, "slope_cm-1_per_GPa": 5.7, "kinetic_energy_and_motion": "O 94%; stretches Ge–O"}, {"frequency_cm-1": 976, "symmetry": "Au", "allowed_in": "infrared", "gruneisen_parameter": 0.58, "slope_cm-1_per_GPa": 6.3, "kinetic_energy_and_motion": "O 97%; stretches Ge–O"}, {"frequency_cm-1": 979, "symmetry": "Bg", "allowed_in": "Raman", "gruneisen_parameter": 0.57, "slope_cm-1_per_GPa": 6.3, "kinetic_energy_and_motion": "O 96%; stretches Ge–O"}], "bulk_modulus_GPa": 90, "percent_change_of_axes_for_1_percent_of_volume": {"a": 0.38, "b": 0.26, "c": 0.35}}, "structure": {"cell": {"a": 10.187, "b": 9.296, "c": 5.649, "beta": 109.46}, "sites": [["Hf", "4e", 0, 0.107, 0.25], ["Ge", "8f", 0.2012, 0.417, 0.2505], ["O", "8f", 0.1147, 0.0627, 0.6298], ["O", "8f", 0.134, 0.4913, 0.953], ["O", "8f", 0.1456, 0.2405, 0.2303]], "relaxed_in": "r²SCAN", "starting_structure": "a calculated one from the Alexandria database"}, "ground_state": {"method": "r²SCAN", "program": "dft", "energy_above_hull_meV_per_atom": 63, "magnetic_order": "none"}, "notes_on_the_results": {"notes": ["In its harmonic spectrum, by frozen waves, a mode at Γ or on the zone's boundary is too soft, beside the calculation's noise, to be sure of its frequency or that it's real."]}, "run_times": {"this_property": ["r²SCAN relaxation in a fixed cell, 9 runs (18 atoms, 168 k-points): from 14 s (5 steps) to 30 s (7 steps) on 16 vCPUs (AMD EPYC), summing to 3.2 min.", "r²SCAN DFPT Γ-point phonons with their ground state, 3 runs (18 atoms, 36 k-points): 29 to 30 s each on 16 vCPUs (AMD EPYC), summing to 88 s.", "Together these used 75 vCPU-minutes."]}}